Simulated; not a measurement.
{"material": "amorphous Hf₅₉Al₃₄Ti₇ oxide", "family": "amorphous high-κ oxides", "design": {"base": "Hf", "second": "Al", "second_percent": 34, "third": "Ti", "third_percent": 7, "fourth": null, "fourth_percent": 0, "nitrogen": 0}, "nominal_atomic_percent": {"Al": 12.01, "Hf": 20.85, "O": 64.66, "Ti": 2.47}, "method": "The learned potential PET-MAD-S 1.6 cooled 6 melts of about 100 atoms (starting temperature 4100 to 4400 K) at 90 to 98 K/ps, with its pressure corrected to DFT's, to 45% of their starting temperature, and then to 300 K in a few ps. r²SCAN+rVV10 then relaxed each glass's atoms and volume at 0 K. Springs kept the hot anions from pairing. So fast a quench leaves more disorder than a real glass has, and the composition may really crystallise or unmix. VASP then calculated the cells in r²SCAN+rVV10 at one k-point, without spin. A cell counts as relaxed if no force is over 0.15 eV/Å. A learned potential proposes how the ions follow a strain or a field, and directions in which it slides are pinned. That can leave one cell's modulus a fifth too high. The moduli are Voigt's averages, an upper bound. Neighbours are counted within 1.32 times the cation's usual distance to its three nearest anions, and their means are over the cations. The mean bond length averages each kind of bond's median. The formation energy is from the elements' crystals and molecules, whose runs had their own cutoff and k-meshes, with no correction. The electrons' responses are plain r²SCAN's. The spectrum is of independent electrons on a finer mesh, with the empty bands raised by HSE06's shift. Tauc's line is fitted where α is 30,000 to 200,000 per cm, and no gap is given where it ends well below the cells' lowest transitions. The index is at 633 nm, from ε∞ in a finite field, with that spectrum's dispersion.", "check_against_measurements": {"summary": "Against measurements on dense films and bulk glasses of oxides and oxynitrides, this method's mean error, and its root-mean-square error in a change, were: density 1% low and 5% (45 cases); Young's modulus 18% low and 21% (29 cases); index 1% high and 3% (34 cases); dielectric constant κ 3% low and 37% (76 cases); Tauc gap 13% low and 23% (31 cases, and 1 with no value). Over amorphous materials of all sorts, they were 1% high and 2% for 50 bond lengths, and 1% high and 13% for 53 coordination numbers. No formation energy or thermal conductivity was compared.", "properties": {"density": {"bar": "met", "least_change_taken_as_resolved": "12%"}, "Young's modulus": {"bar": "missed, with an error in a change of 21% (23% among films), against a bar of 11% and 64% for predicting no change", "least_change_taken_as_resolved": "26%"}, "refractive index": {"bar": "missed, with an error in a change of 4.1% among films, against a bar of 3.5% and 19% for predicting no change", "least_change_taken_as_resolved": "7%"}, "dielectric constant κ": {"bar": "missed, with an error in a change of 37% (45% among films), against a bar of 15% and 90% for predicting no change", "least_change_taken_as_resolved": "57%"}, "Tauc gap": {"bar": "missed, with an error in a change of 23%, against a bar of 9% and 39% for predicting no change", "least_change_taken_as_resolved": "26%"}, "mean bond length": {"bar": "missed, with an error in a change of 2.7% among films, against a bar of 2% and 22% for predicting no change", "least_change_taken_as_resolved": "4%"}, "mean coordination number": {"bar": "missed, with an error in a change of 13% (15% among films), against a bar of 10% and 69% for predicting no change", "least_change_taken_as_resolved": "17%"}}}, "density_g_per_cm3": {"mean": 7.35, "standard_error": 0.048, "cells": 6}, "youngs_modulus_gpa": {"mean": 146.839, "standard_error": 5.302, "cells": 6}, "refractive_index": {"mean": 2.0, "standard_error": 0.006, "cells": 4}, "static_dielectric_constant": {"mean": 16.643, "standard_error": 0.802, "cells": 4}, "tauc_gap_ev": {"mean": 4.236, "standard_error": 0.266, "cells": 4}, "mean_coordination": {"mean": 5.759, "standard_error": 0.065, "cells": 6}, "mean_bond_length_angstrom": {"mean": 2.018, "standard_error": 0.006, "cells": 6}, "formation_energy_ev_per_atom": {"mean": -3.534, "standard_error": 0.005, "cells": 6}, "reuss_lower_bound_on_youngs_modulus_gpa": 126.491, "neighbours": {"Al": {"O": {"number": 4.667, "median_distance_angstrom": 1.808}}, "Hf": {"O": {"number": 6.4, "median_distance_angstrom": 2.11}}, "O": {"Al": {"number": 0.866, "median_distance_angstrom": 1.808}, "Hf": {"number": 2.062, "median_distance_angstrom": 2.11}, "Ti": {"number": 0.219, "median_distance_angstrom": 1.982}}, "Ti": {"O": {"number": 5.667, "median_distance_angstrom": 1.982}}}, "spectrum": {"note": "Near and below the gap it includes the defect states that so fast a quench leaves.", "photon_energy_ev": [3.2, 3.7, 4.2, 4.7, 5.2, 5.7, 6.2, 6.7, 7.2], "epsilon_2": [0.0, 0.0, 0.002, 0.037, 0.31, 0.607, 0.863, 1.401, 2.25]}, "notes_on_the_results": {"remarks": ["HSE06's highest filled and lowest empty levels at Γ, which may be a defect's, lie 4.47, 4.18, 4.91, 4.57 eV apart in the cells. It puts the six levels on each side of the gap 1.27 eV further apart, on average, than r²SCAN does.", "Tauc's line is fitted to the cells' mean r²SCAN spectrum of independent electrons, raised by that much, where α is 30,000 to 200,000 cm⁻¹. α first reaches 10,000 cm⁻¹ at 4.85 eV and 100,000 cm⁻¹ at 6.05 eV.", "The cells' own indices are 1.981, 2.007, 2.009, 2.003, and those cells' mean density is 7.358 g/cm³."]}, "run_times": ["melt and quench on the learned potential PET-MAD-S 1.6 (with VASP's single points, to correct its pressure), 6 runs (99 to 102 atoms): 5,761 to 7,448 s each on 4 vCPUs (AMD EPYC).", "r²SCAN+rVV10 relaxation in VASP, 6 runs (99 to 102 atoms): 342 to 1,241 s each on 16 vCPUs (AMD EPYC).", "r²SCAN response to a field in VASP, 4 runs (99 to 102 atoms): 901 to 1,968 s each on 16 vCPUs (AMD EPYC).", "r²SCAN+rVV10 force constants in VASP, 4 runs (99 to 102 atoms): 643 to 770 s each on 16 vCPUs (AMD EPYC, Intel Xeon).", "r²SCAN+rVV10 elastic constants in VASP, 6 runs (99 to 102 atoms): 776 to 1,648 s each on 16 vCPUs (AMD EPYC, Intel Xeon).", "HSE06 levels in VASP, 4 runs (99 to 102 atoms): 132 to 260 s each on 16 vCPUs (AMD EPYC, Intel Xeon).", "r²SCAN optical spectrum in VASP, 4 runs (99 to 102 atoms): 595 to 1,193 s each on 16 vCPUs (AMD EPYC, Intel Xeon)."]}